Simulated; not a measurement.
{"formula": "In(NO3)3·5H2O", "space_group": "C2/c", "property": "relaxed structure and formation energy", "method": {"name": "r²SCAN+rVV10", "program": "dft", "known_error": "On molecular and organic crystals with hydrogen in our tests, none with a Hubbard U, it put 14 formation energies 0.1 eV per atom below their measured enthalpies, and made volumes 5% too small, on average. Its competing phases and elements may have used any of our builds. Put on one zero, their energies agreed within 0.13 meV per atom in nine of ten, but about one magnetic run in fifty ended in another state."}, "notes": ["A learned potential took the relaxation's first steps, and DFT finished it. No distortion of lower symmetry was looked for, except any that an order of spins or orbitals brings, so the crystal may be unstable against one.", "The hull is built from a list of measured and predicted phases of these elements, in the same method. Most of those were relaxed by a learned potential and then loosely by DFT, which in a few left the potential's cell as it was.", "The formation energy leaves out zero-point energy, which matters with so much hydrogen.", "The cohesive energy is relative to free atoms, and not to free molecules.", "A label such as N1 counts that element's sites, in the structure's order.", "The formation energy is relative to fcc In, N₂ molecules, H₂ molecules and O₂ molecules.", "In a crystal of molecules, the gap in r²SCAN+rVV10 was typically 35 to 45% narrower than by G₀W₀ in our tests."], "structure": {"cell": {"a": 10.147, "b": 9.038, "c": 11.315, "beta": 90.51}, "sites": [["In", "4e", 0, 0.1835, 0.25], ["N", "4e", 0, 0.8822, 0.25], ["N", "8f", 0.2132, 0.4881, 1.0053], ["H", "8f", 0.0419, 0.2941, 0.4815], ["H", "8f", 0.0484, 0.4886, 0.3066], ["H", "8f", 0.0749, 0.171, 0.012], ["H", "8f", 0.2553, 0.1811, 0.1972], ["H", "8f", 0.2437, 0.3315, 0.6636], ["O", "4e", 0, 0.4279, 0.25], ["O", "4e", 0, 0.7474, 0.25], ["O", "8f", 0.0156, 0.2267, 0.0636], ["O", "8f", 0.0632, 0.0432, 0.6739], ["O", "8f", 0.1614, 0.3959, 0.5466], ["O", "8f", 0.1678, 0.4331, 0.9122], ["O", "8f", 0.193, 0.0688, 0.9405], ["O", "8f", 0.2094, 0.2143, 0.2682]], "relaxed_in": "r²SCAN+rVV10", "before_relaxation": {"source": "a calculated one from the Materials Project", "space_group": "C2/c", "cell": {"a": 10.562, "b": 9.374, "c": 11.631, "beta": 92}, "sites": [["In", "4e", 0, 0.1846, 0.25], ["N", "4e", 0, 0.8903, 0.25], ["N", "8f", 0.2156, 0.4916, 0.9961], ["H", "8f", 0.047, 0.292, 0.4806], ["H", "8f", 0.0485, 0.4798, 0.3065], ["H", "8f", 0.0671, 0.1722, 0.0165], ["H", "8f", 0.25, 0.165, 0.2], ["H", "8f", 0.2498, 0.3385, 0.6626], ["O", "4e", 0, 0.4212, 0.25], ["O", "4e", 0, 0.759, 0.25], ["O", "8f", 0.011, 0.2287, 0.0652], ["O", "8f", 0.0559, 0.0362, 0.673], ["O", "8f", 0.167, 0.3974, 0.5418], ["O", "8f", 0.1668, 0.4428, 0.9026], ["O", "8f", 0.1914, 0.0673, 0.9544], ["O", "8f", 0.2066, 0.2042, 0.2675]]}}, "values": {"formation_energy_eV_per_atom": -0.882, "energy_above_hull_meV_per_atom": 0, "cohesive_energy_eV_per_atom": 3.75, "band_gap_eV": 4.23, "gap_is_direct": false, "least_direct_gap_eV": 4.24, "density_g_per_cm3": 2.5, "volume_Å3_per_atom": 9.26, "magnetic_order": "none", "dimensions_of_bonding": 0, "is_polar": false, "nearest_neighbours_Å": {"H–O": 0.97, "N–O": 1.22, "In–O": 2.15}, "neighbours": {"In": "7 O (4 at 2.15, 1 at 2.21 and 2 at 2.32 Å)", "N1 and N2": "3 O at 1.22 to 1.27 Å", "H1, H3 and H5": "1 O at 0.98 to 0.99 Å, facing 1 O at 1.66 to 1.72 Å (O–H···O 170 to 176°)", "H2 and H4": "1 O at 0.97 to 0.98 Å, facing 1 O at 1.80 to 1.84 Å (O–H···O 163 to 166°)", "O1, O3 and O8": "2 H at 0.97 to 0.99 Å (106 to 112° apart) and 1 In at 2.15 to 2.21 Å", "O2, O5, O6 and O7": "1 N at 1.22 to 1.26 Å", "O4": "1 N at 1.27 Å and 1 In at 2.32 Å (N–O–In 94°)"}, "lowest_mixture_of_other_formulas": [{"formula": "In(NO3)3·3H2O", "space_group": "R-3", "share_of_atoms": 0.611, "formation_energy_eV_per_atom": -0.829, "structure_is_by_analogy": true}, {"formula": "(H3O)NO3·2H2O", "space_group": "P2_12_12_1", "share_of_atoms": 0.333, "formation_energy_eV_per_atom": -0.889, "structure_is_from": "the Materials Project"}, {"formula": "In(OH)3", "space_group": "R-3", "share_of_atoms": 0.056, "formation_energy_eV_per_atom": -1.411, "structure_is_from": "the Materials Project"}], "energy_above_that_mixture_meV_per_atom": 0}, "measured": ["Measured on InH10N3O14 (P21/c): volume 9.53 Å³/atom (100 K, diffraction)."], "notes_on_the_results": {"notes": ["Through its 7 O, In shares an edge with 1 N. Through its 3 O, N1 shares an edge with 1 In. Through its 3 O, N2 shares no corner.", "The strongest bonds, judged by their lengths, form separate InNH₁₀O₈ and NO₃ groups, and the shortest contact between those is H–O at 1.66 Å. Between atoms other than H it is O–O at 2.66 Å.", "Another structure of this formula, in space group P2_1/c, lies 2 meV per atom below the crystal, which counts as a tie, and has nearly the same volume.", "The relaxed crystal is itself among the listed phases, one from the Materials Project, and the Materials Project or the COD lists a sample in its space group.", "No moments survive from a start with parallel spins.", "The band gap is indirect, from a point near k = (0.3, 0, 0.44) to Γ. The least direct gap lies at a point near k = (0.13, 0, −0.5). Here k is in the reciprocal axes of the conventional cell."]}, "run_times": {"relaxation_and_ground_state": ["The learned potential PET-MAD, first guess at the structure, which DFT may not use (56 atoms): 23 s on 4 vCPUs (AMD EPYC).", "r²SCAN+rVV10 single point (56 atoms, 18 k-points, spin-polarised): 11 s on 16 vCPUs (AMD EPYC).", "r²SCAN+rVV10 relaxation, 2 runs (56 atoms): 20 s (96 k-points, 2 steps) and 25 s (18 k-points, 11 steps) on 16 vCPUs.", "r²SCAN+rVV10 single point with band energies, 2 runs (56 atoms, 18 k-points): 13 s (bands at 29 k-points) and 18 s (bands at 55 k-points) on 16 vCPUs (AMD EPYC).", "Together these used 25 vCPU-minutes."]}}